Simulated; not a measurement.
{"formula": "W5B21", "space_group": "P6_3/m", "property": "relaxed structure and ground state", "method": {"name": "RPBE", "program": "dft", "in_general": "The crystal is relaxed with density functional theory in a plane-wave PAW code, using RPBE, a GGA functional, with spin. DFT starts from a learned potential's guess (PET-MAD or PET-OMat) where that lies near the starting structure, and from the starting structure too where the guess goes far. A few collinear magnetic orders are tried wherever a moment survives, and the relaxation keeps the starting symmetry unless such an order lowers it. All this is at 0 K, for perfectly ordered crystals, without zero-point energy, spin–orbit coupling, a Hubbard U or long-range dispersion forces.", "caveats": ["The compound usually called WB₄ is really about WB₄.₂, with triangles of B in place of a third of the W on one site, at random. This is an ordered model of it. Stoichiometric WB₄, made under high pressure, is calculated apart."]}, "structure": {"cell": {"a": 9.043, "c": 6.392}, "sites": [["W", "2a", 0, 0, 0.25], ["W", "2c", "1/3", "2/3", 0.25], ["W", "6h", -0.0015, 0.3352, 0.25], ["B", "6h", 0.548, 0.3364, 0.25], ["B", "12i", 0.1106, 0.2225, 0.0018], ["B", "12i", 0.1109, 0.554, -0.0052], ["B", "12i", 0.2197, 0.4439, -0.0041]], "relaxed_in": "RPBE", "starting_structure": "a guess, made by ordering the partly filled sites of the structure that Lech et al. measured in 2015", "before_relaxation": {"space_group": "P6_3/m", "cell": {"a": 9.008, "c": 6.336}, "sites": [["W", "2a", 0, 0, 0.25], ["W", "2c", "1/3", "2/3", 0.25], ["W", "6h", 0, 0.3333, 0.25], ["B", "6h", 0.5479, 0.3333, 0.25], ["B", "12i", 0.1106, 0.2211, 0], ["B", "12i", 0.1122, 0.5561, 0], ["B", "12i", 0.2228, 0.4455, 0]]}}, "values": {"volume_Å3_per_atom": 8.71, "density_g_per_cm3": 8.41, "formation_energy_eV_per_atom": -0.227, "band_gap_eV": 0.0, "magnetic_order": "none"}, "notes_on_the_results": {"notes": ["Relaxed W₅B₂₁: space group P6_3/m, 52 atoms in the primitive cell, 8.71 Å³ per atom, 8.41 g/cm³", "Neighbours: W1 and W2 have 12 B at 2.36 to 2.39 Å and 3 W at 3.01 to 3.04 Å. W3 has 14 B at 2.33 to 2.65 Å and 2 W at 3.01 and 3.04 Å. B1 has 6 B (2 at 1.82, 2 at 1.85 and 2 at 1.88 Å) and 2 W at 2.59 and 2.65 Å. B2 has 3 B (1 at 1.73 and 2 at 1.74 Å) and 4 W (1 at 2.36, 2 at 2.37 and 1 at 2.38 Å). B3 and B4 have 4 B at 1.71 to 1.85 Å and 3 W at 2.33 to 2.39 Å.", "Formation energy: −0.227 eV per atom, from bcc W (space group Im-3m) and α-rhombohedral B (space group R-3m).", "Magnetism: no moments. No lower state came from starting with parallel or opposed spins.", "Band gap (RPBE): none, so it is a metal. The density of states at the Fermi level, averaged over about 0.1 eV, is 0.12 per eV per atom."]}, "run_times": {"this_calculation": ["The learned potential PET-MAD, first guess at the structure, which DFT may not use (52 atoms): 17 s on 4 vCPUs (Intel Xeon).", "RPBE single point (52 atoms, 36 k-points, spin-polarised): 31 s on 4 vCPUs (AMD EPYC).", "RPBE single point, 10 runs: from 6 s (52 atoms, 96 k-points, light settings) to 39 s (52 atoms, 96 k-points, spin-polarised, light settings) on 16 vCPUs, summing to 3.8 min.", "RPBE relaxation (52 atoms, 150 k-points, 7 steps): 17 s on 16 vCPUs (AMD EPYC).", "RPBE single point with band energies (52 atoms, 150 k-points, bands at 96 k-points): 32 s on 16 vCPUs (AMD EPYC).", "Together these used 76 vCPU-minutes."]}}